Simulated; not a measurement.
{"formula": "Ag8SnSe6", "space_group": "Pmn2_1", "property": "electric field gradients and quadrupole couplings", "method": {"name": "r²SCAN", "program": "dft", "known_error": "In our tests on 74 crystals, 83 quadrupole couplings of various elements lay typically 10% from the measured ones, and within 25% four times in five, though small ones can be far off."}, "notes": ["The gradients are for atoms at rest. Vzz is the tensor's principal value of largest size. A site's number counts its element's sites in the structure's order.", "Spin–orbit coupling is left out, which can move the gradients at and beside Sn. In our tests it moved some heavy elements' by next to nothing, and Bi's in Bi₂Se₃ by over half.", "The remaining notes are on the crystal's structure and ground state.", "r²SCAN puts Cu's and Ag's filled d levels too high, so such a compound's gap is typically 0.6 to 1.1 eV too narrow, and can close."], "caution": "Some of these results are doubtful; see the notes after them.", "structure": {"cell": {"a": 8.057, "b": 7.843, "c": 11.028}, "sites": [["Ag", "2a", 0, 0.1224, 0], ["Ag", "2a", 0, 0.2096, 0.4288], ["Ag", "4b", 0.2181, 0.6663, 0.0978], ["Ag", "4b", 0.212, 0.612, 0.8244], ["Ag", "4b", 0.1921, 0.0338, 0.2226], ["Sn", "2a", 0, 0.7486, 0.475], ["Se", "2a", 0, 0.3128, 0.2031], ["Se", "2a", 0, 0.5007, 0.6225], ["Se", "2a", 0, 0.7915, 0.9561], ["Se", "2a", 0, 1.0051, 0.613], ["Se", "4b", 0.2405, 0.2538, 0.8479]], "relaxed_in": "r²SCAN", "starting_structure": "a measured one from the Crystallography Open Database"}, "values": {"sites": {"Ag1": {"Vzz_1e21_V_per_m2": 3.27, "asymmetry": 0.95, "Vzz_axis": "along a"}, "Ag2": {"Vzz_1e21_V_per_m2": -11.4, "asymmetry": 0.25, "Vzz_axis": "towards a neighbouring Se"}, "Ag3": {"Vzz_1e21_V_per_m2": -10.9, "asymmetry": 0.89, "Vzz_axis": "towards a neighbouring Se"}, "Ag4": {"Vzz_1e21_V_per_m2": -5.48, "asymmetry": 0.96, "Vzz_axis": "towards a neighbouring Se"}, "Ag5": {"Vzz_1e21_V_per_m2": 8.85, "asymmetry": 0.65, "Vzz_axis": "at 85° to its shortest bond (to Se)"}, "Sn": {"Vzz_1e21_V_per_m2": 2.96, "asymmetry": 0.03}, "Se1": {"Vzz_1e21_V_per_m2": 4.75, "asymmetry": 0.57}, "Se2": {"Vzz_1e21_V_per_m2": 17.9, "asymmetry": 0.39}, "Se3": {"Vzz_1e21_V_per_m2": -6.1, "asymmetry": 0.59}, "Se4": {"Vzz_1e21_V_per_m2": 17.6, "asymmetry": 0.11}, "Se5": {"Vzz_1e21_V_per_m2": 21.3, "asymmetry": 0.23}}}, "ground_state": {"method": "r²SCAN", "program": "dft", "energy_above_hull_meV_per_atom": 0, "magnetic_order": "none"}, "notes_on_the_results": {"notes": ["By Löwdin's projections, Ag2's d orbitals hold 9.88 electrons, and dxy + dx²−y² − (dxz + dyz)/2 − dz² is +0.07, with z along the axis of Vzz; Ag3's d orbitals hold 9.88 electrons, and dxy + dx²−y² − (dxz + dyz)/2 − dz² is +0.06, with z along the axis of Vzz; Ag5's d orbitals hold 9.89 electrons, and dxy + dx²−y² − (dxz + dyz)/2 − dz² is −0.02, with z along the axis of Vzz. These counts move charge from anions to cations, so they compare only between sites with like neighbours, and to about 0.03 electron. A positive imbalance makes Vzz more positive, but uneven p orbitals, which aren't counted, often outweigh it.", "Where the asymmetry is near 1, Vzz's sign and axis say little.", "The remaining notes are on the crystal's structure and ground state.", "The crystal's relaxation moved far from the starting structure."]}, "run_times": {"this_property": ["r²SCAN single point with electric field gradients (30 atoms, 72 k-points): 44 s on 16 vCPUs (AMD EPYC).", "r²SCAN single point (30 atoms, 72 k-points): 68 s on 16 vCPUs (AMD EPYC).", "Together these used 30 vCPU-minutes."]}}